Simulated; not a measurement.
{"formula": "Ag(AsF6)F", "space_group": "Pnma", "property": "effective masses", "method": {"name": "r²SCAN without spin–orbit coupling or phonons, as the bare bands' conductivity masses, averaged over each edge's carriers at 300 K", "program": "The DFT code and BoltzTraP2 26.3.1", "known_error": "We have no test on magnets or on bands as narrow as its holes', whose masses depend strongly on the functional, and whose real carriers often hop as small polarons."}, "notes": ["A carrier's mass is the harmonic mean over directions.", "The distance to the next band is the least at one k-point, among the states within 0.1 eV of the edge.", "Spin–orbit coupling splits a degenerate valence top, and can make the holes' density-of-states mass lighter.", "The moments are held in their order, which a real crystal may have lost at 300 K. Another order, even of nearly the same energy, can halve or double a heavy mass.", "Values are capped at 50 mₑ. A heavier mass is only rough, and the interpolation's noise can make it far too light.", "Coordinates of k are in the reciprocal axes of the conventional cell.", "The remaining notes are on the crystal's structure and ground state.", "r²SCAN can choose the wrong magnetic order, or give one to a crystal that really has none."], "caution": "Some of these results are doubtful; see the notes after them.", "structure": {"cell": {"a": 7.645, "b": 7.052, "c": 9.775}, "sites": [["Ag", "4c", 0.1367, 0.25, 0.2425], ["As", "4c", 0.3053, 0.25, 0.5601], ["F", "4c", 0.0134, 0.25, 0.0164], ["F", "4c", 0.1035, 0.25, 0.6334], ["F", "4c", 0.3899, 0.25, 0.1839], ["F", "8d", 0.1215, 0.5747, 0.1718], ["F", "8d", 0.2397, 0.0771, 0.4412]], "relaxed_in": "r²SCAN", "starting_structure": "a measured one from the Crystallography Open Database"}, "values": {"electron_mass_mₑ": 1.9, "electron_masses_by_direction_mₑ": {"along a": 0.81, "along b": 4.2, "along c": 13}, "electron_density_of_states_mass_mₑ": 2.9, "effective_density_of_conduction_states_at_300_K_per_cm3": 1.3e+20, "conduction_bottom_at": "zone-boundary point k = (0.5, 0, 0)", "distance_to_the_next_conduction_band_of_its_spin_eV": 0.0, "hole_mass_mₑ": 5.7, "hole_masses_by_direction_mₑ": {"along a": 2.7, "along b": 6.4, "along c": "over 50"}, "hole_density_of_states_mass_mₑ": 10, "effective_density_of_valence_states_at_300_K_per_cm3": 8.4e+20, "valence_top_at": "zone-boundary point k = (0.5, 0.5, 0.5)", "distance_to_the_next_valence_band_of_its_spin_eV": 0.0}, "ground_state": {"method": "r²SCAN", "program": "dft", "energy_above_hull_meV_per_atom": 0, "magnetic_order": "antiferromagnetic"}, "notes_on_the_results": {"notes": ["Holes, whose edge lies at the zone-boundary point k = (0.5, 0.5, 0.5): 2.73 mₑ along a, 6.40 along b and 130 along c, with a harmonic mean of 5.65. Their density-of-states mass, with all bands and valleys, is 10.4 mₑ. Two bands of one spin meet at the edge.", "The gap of these bands, 1.06 eV, is well under HSE06's, 2.93, so their edges may be other states than the real ones, or have other shapes.", "The remaining notes are on the crystal's structure and ground state.", "Without a U, the gap in r²SCAN of a compound with moments on an open d shell can be several times too narrow."]}, "run_times": {"this_property": ["r²SCAN single point with band energies, 8 runs (36 atoms, 72 k-points, spin-polarised): from 34 s (bands at 1 k-point) to 3.3 min (bands at 228 k-points) on 16 vCPUs (AMD EPYC), summing to 18 min.", "BoltzTraP2, band interpolation and Boltzmann transport (36 atoms, 14 bands, 374 irreducible k-points): 5 s on 4 vCPUs (Intel Xeon).", "Together these used 4.7 vCPU-hours."]}}